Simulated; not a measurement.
{"formula": "Sr2Si", "space_group": "Pnma", "property": "lattice thermal conductivity", "of": {"temperature_K": 600}, "method": {"name": "the phonons' Boltzmann equation with three-phonon, four-phonon and isotope scattering, and wave-like tunnelling between branches, on forces from r²SCAN", "program": "The DFT code, phono3py 4.13 and FourPhonon 1.3, with our own scripts for the force constants", "known_error": "In our test of r²SCAN near 300 K on 7 crystals with such strongly damped phonons, it was typically a factor of 1.4 from the measured value, and mostly too low."}, "notes": ["The conductivity is a mean over directions, for the perfect lattice as it is at 0 K, whether or not that survives to this temperature.", "The force constants were fitted to the forces in 118 randomly displaced supercells, with Born charges found by perturbation theory with r²SCAN.", "The strongest bonds set the cubic forces' share, which says little of a loosely held atom.", "The carriers' medians are weighted by the heat that each mode carries, and that of the free path needn't be the product of the other two. These medians follow whichever modes still carry the heat, so more scattering can raise them.", "Branches are counted from the lowest at each wavevector.", "The phonons' mesh has 637 wavevectors, and a listed mode's share of the heat is that of all its equivalent wavevectors together. The modes nearest Γ also stand for the longer waves that the mesh misses, so their shares, and those of the lowest frequencies, depend on the mesh. The four-phonon rates are sampled at random, so the lifetime and share of a mode that is scattered mostly that way can be far off.", "Tunnelling between branches is in the conductivity, and is left out of the shares of the heat and of the medians.", "The grains' walls are taken to scatter every phonon. The values by axis within one grain have the bulk crystal's tunnelling.", "An element's sites are numbered in the order in which the structure lists them.", "Wavevectors q are in the reciprocal axes of the conventional cell."], "caution": "Some of these results are doubtful; see the notes after them.", "values": {"conductivity_W_per_m_K": 0.82, "conductivity_by_axis_W_per_m_K": {"a": 0.75, "b": 0.87, "c": 0.82}, "isotopically_pure_conductivity_W_per_m_K": 0.82, "conductivity_in_100_nm_grains_W_per_m_K": 0.72, "conductivity_by_axis_within_one_100_nm_grain_W_per_m_K": {"a": 0.67, "b": 0.77, "c": 0.72}, "frequency_below_which_heat_is_carried_in_100_nm_grains_cm-1": {"50%": 46, "90%": 128}, "percent_of_heat_by_the_lowest_three_branches_in_100_nm_grains": 56, "lattice_thermal_diffusivity_mm2_per_s": 0.66, "isochoric_heat_capacity_MJ_per_m3_K": 1.23, "heat_carriers": {"median_free_path_nm": 7.4, "median_speed_km_per_s": 1.9, "median_lifetime_ps": 3.7, "percent_of_heat_capacity_that_carries_half_the_heat": 1.3}, "frequency_below_which_heat_is_carried_cm-1": {"50%": 40, "90%": 121}, "percent_of_heat_by_frequency_cm-1": {"0 to 20": 15, "20 to 40": 35, "40 to 60": 18, "60 to 80": 9, "80 to 100": 7, "100 to 120": 6, "120 to 140": 5, "140 to 160": 1, "over 160": 4}, "percent_of_heat_by_branch": {"1": 17, "2": 19, "3": 26, "4": 4, "5": 3, "6": 2, "7 to 36": 29}, "modes_that_carry_the_most_heat": [{"branch": 3, "at": "q = (0, 0, 1/7)", "equivalent_wavevectors": 2, "frequency_cm-1": 20, "speed_km_per_s": 4.0, "lifetime_ps": 25, "percent_of_heat": 3.5}, {"branch": 3, "at": "q = (0, 1/13, 0)", "equivalent_wavevectors": 2, "frequency_cm-1": 20, "speed_km_per_s": 4.0, "lifetime_ps": 25, "percent_of_heat": 3.5}, {"branch": 3, "at": "q = (1/7, 1/13, 1/7)", "equivalent_wavevectors": 8, "frequency_cm-1": 37, "speed_km_per_s": 3.8, "lifetime_ps": 5.8, "percent_of_heat": 2.4}, {"branch": 3, "at": "q = (0, 1/13, 1/7)", "equivalent_wavevectors": 4, "frequency_cm-1": 28, "speed_km_per_s": 3.9, "lifetime_ps": 8.6, "percent_of_heat": 2.0}, {"branch": 3, "at": "q = (1/7, 0, 1/7)", "equivalent_wavevectors": 4, "frequency_cm-1": 29, "speed_km_per_s": 3.7, "lifetime_ps": 8.4, "percent_of_heat": 1.9}, {"branch": 3, "at": "q = (1/7, 0, 0)", "equivalent_wavevectors": 2, "frequency_cm-1": 21, "speed_km_per_s": 3.5, "lifetime_ps": 12, "percent_of_heat": 1.7}, {"branch": 3, "at": "q = (1/7, 1/13, 0)", "equivalent_wavevectors": 4, "frequency_cm-1": 32, "speed_km_per_s": 4.1, "lifetime_ps": 5.7, "percent_of_heat": 1.6}, {"branch": 1, "at": "q = (1/7, 1/13, 0)", "equivalent_wavevectors": 4, "frequency_cm-1": 17, "speed_km_per_s": 2.0, "lifetime_ps": 22, "percent_of_heat": 1.5}], "heat_capacity_weighted_anharmonic_linewidth_percent_of_frequency": 4.9, "cubic_forces_at_classical_thermal_displacements_percent_of_harmonic": 26, "four_phonon_percent_of_heat_carrying_phonons_scattering": 16, "tunnelling_percent_of_conductivity": 22}, "structure": {"cell": {"a": 8.132, "b": 5.142, "c": 9.58}, "sites": [["Sr", "4c", 0.0187, 0.25, 0.1739], ["Sr", "4c", 0.1506, 0.25, 0.5785], ["Si", "4c", 0.2532, 0.25, 0.8985]], "relaxed_in": "r²SCAN", "starting_structure": "a measured one from the Crystallography Open Database"}, "ground_state": {"method": "r²SCAN", "program": "dft", "energy_above_hull_meV_per_atom": 0, "magnetic_order": "none"}, "notes_on_the_results": {"notes": ["The conductivity would be 16% higher without four-phonon scattering, and unchanged in the relaxation-time approximation.", "Our own correction for the longest sound waves, which phono3py's mesh samples poorly, gives 9% of the conductivity.", "Tunnelling isn't calculated again for the mean values without four-phonon scattering, with one isotope of each element and in grains, but is held at 0.18 W/(m K).", "By the fitted force constants, the lowest optical mode at Γ is 61 cm⁻¹, moving the atoms mostly along b, with 89% of its kinetic energy on Sr (75% on Sr1 and 14% on Sr2) and 11% on Si; and the lowest mode of the waves that double the cell, at q = (0, 0, 1/2), is 35 cm⁻¹, moving the atoms mostly along b, with 89% of its kinetic energy on Sr (55% on Sr1 and 34% on Sr2) and 11% on Si. Under 40 cm⁻¹ the fit can be off by tens of cm⁻¹, and can hide a weak instability.", "At 600 K its phonons are strongly damped. Heat then also shifts their frequencies, which is left out, and can change the value by a third or more.", "A separate calculation of its harmonic spectrum, by frozen waves, found no imaginary mode at its own wavevectors.", "The remaining notes are on the crystal's structure and ground state.", "At its size, the gap in r²SCAN is typically 20 to 40% too narrow, by our tests, and can be under half the real one."]}, "run_times": {"this_property": ["Drawing of randomly displaced supercells: 2 s on 4 vCPUs (Intel Xeon).", "r²SCAN single point, 50 runs: from 6 s (36 atoms, 2×2×2 k-mesh) to 56 s (60 atoms, 4 k-points) on 16 vCPUs, summing to 13 min.", "r²SCAN single point, 68 runs: from 16 s to 2.0 min (both of those: 36 atoms, 2×2×2 k-mesh) on 4 vCPUs, summing to 49 min.", "r²SCAN single point, 4 runs (60 atoms): from 3 s (2×2×2 k-mesh) to 4 s (8 k-points) on one H100 GPU, summing to 13 s.", "r²SCAN DFPT permittivity and Born charges with their ground state (12 atoms, 108 k-points, further k-points of its own for the field's response): 41 s on 16 vCPUs (AMD EPYC).", "phono3py and FourPhonon, phonon Boltzmann transport with three-phonon scattering and randomly sampled four-phonon processes, after a fit of force constants to given forces (12 atoms, 637 three-phonon q-points): 3.1 min on 16 vCPUs (Intel Xeon).", "Together these used 7.8 vCPU-hours and 13 s of an H100."]}}